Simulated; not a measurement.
{"formula": "LiMn5I12", "space_group": "C2/m", "property": "orbital make-up of the electronic states", "method": {"name": "r²SCAN+U+rVV10 (U = 1.7 eV on Mn), with Löwdin's projections of the states", "program": "our DFT code", "known_error": "In our tests on eleven compounds of Cr to Ni, VASP's U, which acts on other orbitals than our DFT code's, gave the d states 1 to 9 points more of the valence edge, in one made the lowest empty state another band's, and moved the d states' centre up by up to 0.4 eV and the anion's p down by up to 0.6 in the five where those were compared, while another choice of orbitals often changes a share by 10 to 60% of itself."}, "notes": ["Our DFT code projects the states on free atoms' orbitals, made orthogonal by Löwdin's method, and our own script averages over energy, so counts and shares are approximate.", "A shell's centre is the mean energy of the middle 80% of its filled states, over all its element's atoms, and its marks are the means around their 10% and 90% points. Its count includes its share of the bonds, so a formally empty shell has one too.", "Energies are from the Fermi level, and states are counted down to −12 eV, or −17 for I 5p. A shell may have gaps between its marks, so its centre is a mean and needn't be a level. Weight in a distant band can pull a mark far out, and the centre too.", "The U lowers the filled states of the shell that it acts on and raises the empty ones, so these figures depend on its size.", "Densities of states are of both spins, and are converged to about 5%, except beside narrow peaks and in dips. Those at the Fermi level are averaged over about 0.1 eV, so beside a steep edge they take in its tail.", "The rest of the states lies in shells that aren't named, such as most elements' outer s, or in no orbital, as between the atoms. Most metals' empty p shells aren't projected on, so their neighbours' counts and shares take in part of that weight.", "These states are calculated without spin–orbit coupling, which would split I 5p.", "The remaining notes are on the crystal's structure and ground state.", "r²SCAN+U+rVV10 can choose the wrong magnetic order, or give one to a crystal that really has none."], "caution": "The crystal's structure or ground state is in some doubt; see the notes after the results.", "values": {"filled_shells": {"Mn 3d": {"electrons_per_atom": 5.2, "centre_eV": -3.96, "lower_mark_eV": -4.5, "upper_mark_eV": -2.0}, "I 5p": {"electrons_per_atom": 5.5, "centre_eV": -1.95, "lower_mark_eV": -3.8, "upper_mark_eV": -0.5}}, "states_at_the_fermi_level_per_eV_per_atom": 0.44, "mean_states_per_eV_per_atom_in_ranges_from_the_fermi_level": {"−1.5 to 0 eV": 1.03, "−0.3 to 0 eV": 0.73, "0 to 0.3 eV": 0.2, "0 to 1.5 eV": 0.039}, "shares_at_the_fermi_level_percent": {"I 5p": 88, "Mn 3d": 12, "the rest": 1}, "states_at_the_fermi_level_per_eV_per_atom_of_its_element": {"Mn 3d": 0.18, "I 5p": 0.57}}, "structure": {"cell": {"a": 7.12, "b": 12.335, "c": 13.913, "beta": 99.83}, "sites": [["Li", "2a", 0, 0, 0], ["Mn", "2d", 0, 0.5, 0.5], ["Mn", "4g", 0, 0.3333, 0], ["Mn", "4h", 0, 0.1665, 0.5], ["I", "4i", 0.1256, 0, 0.3771], ["I", "4i", 0.301, 0, 0.8784], ["I", "8j", 0.126, 0.3334, 0.3778], ["I", "8j", 0.2113, 0.1707, 0.1215]], "relaxed_in": "r²SCAN+U+rVV10 (U = 1.7 eV on Mn)", "starting_structure": "a guess, made by putting other elements into another crystal's structure, and relaxing or resizing it with learned potentials"}, "ground_state": {"method": "r²SCAN+U+rVV10", "program": "our DFT code", "energy_above_hull_meV_per_atom": 21, "magnetic_order": "ferromagnetic", "kind_of_order_is_decided_in_this_method": false}, "notes_on_the_results": {"notes": ["Within 1.5 eV of the Fermi level the density of states, per eV and atom and averaged over about 0.1 eV, is highest (1.56) at −1.45 eV. It stays above half of that from −2.58 to −0.38 eV, which reaches beyond those 1.5 eV. Within 1.5 eV of the Fermi level it is lowest (0.000) at the upper end of that range.", "The remaining notes are on the crystal's structure and ground state.", "The magnetic order is undecided, since the lowest states are too close to rank with confidence.", "The electrons with a U may settle in several states, and this is the lowest that a search found in this cell.", "The ground state's Fermi level lies about 0.2 eV below a gap of about 2.5 eV, with 1 hole between them for every 18 atoms.", "The crystal comes out as a metal with its U, which suits insulators: a U favours moments, and an order of charges or orbitals that would open a gap can be missed."]}, "run_times": {"this_property": ["Our DFT code, r²SCAN+U+rVV10 single point with density of states (18 atoms, 108 k-points, 605-point k-mesh for the density of states, spin-polarised): 6.4 min on 16 vCPUs (Intel Xeon)."]}}